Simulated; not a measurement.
{"formula": "AsTeSe4", "space_group": "C2/m", "property": "surface energy and work function", "of": {"face": "(1 0 0)", "termination": "2 Se, with AsTe at 1.64 Å beneath it as cut"}, "method": {"name": "r²SCAN+rVV10 on a slab", "program": "dft", "known_error": "In our r²SCAN tests, work functions were 0.2 eV too low on average and up to 0.7 (37 faces of 16 crystals), and five elements' mean surface energies within 21% of measurement; compounds' are untested."}, "notes": ["The surface stress is rough: in our test on one face of a metal, it went from 0.8 to 1.9 N/m with the mesh and the thickness.", "Layers, chains or molecules can stay where the learned potential left them, with forces under the limit, so the outer atoms' moves are unsure.", "The cut breaks no bond between nearest neighbours.", "The slab is bare and stoichiometric. A learned potential (PET-OMat) chose its cut and starting positions, from which r²SCAN+rVV10 relaxed it. A reconstruction may have been missed, and no other thickness was tried.", "The values leave out spin–orbit coupling."], "values": {"surface_energy_J_per_m2": 0.19, "cleavage_energy_meV_per_A2": 23.9, "work_function_eV": 5.55, "tensile_surface_stress_averaged_over_directions_N_per_m": 0.2, "outer_atoms_move_out_from_slab_middle_A": {"Se": 0.0}}, "structure": {"cell": {"a": 12.502, "b": 3.756, "c": 6.497, "beta": 99.77}, "sites": [["As", "2a", 0, 0, 0], ["Te", "2d", 0, 0.5, 0.5], ["Se", "4i", 0.1355, 0, 0.3635], ["Se", "4i", 0.369, 0, 0.1107]], "relaxed_in": "r²SCAN+rVV10", "starting_structure": "a calculated one from the Alexandria database", "slab": {"atoms": 18, "thickness_A": 18.5, "surface_cell": {"a": 3.76, "b": 6.5, "gamma": 90.0}}}, "ground_state": {"method": "r²SCAN+rVV10", "program": "dft", "energy_above_hull_meV_per_atom": 70, "magnetic_order": "none"}, "run_times": {"this_property": ["The learned potential PET-OMat, first guess at the structure, which DFT may not use (6 atoms): 10 s on 4 vCPUs (AMD EPYC).", "The learned potential PET-OMat, screening and relaxations of candidate slabs, 3 runs (at most 112 atoms): from 20 s (1 face) to 3.2 min (15 faces) on 16 vCPUs (AMD EPYC), summing to 5.5 min.", "r²SCAN+rVV10 relaxation in a fixed cell, 6 runs (cell with vacuum): from 27 s (18 atoms, 60 k-points, 4 steps) to 7.7 min (60 atoms, 15 k-points, 12 steps) on 16 vCPUs (AMD EPYC), summing to 19 min.", "r²SCAN+rVV10 single point, 10 runs: from 16 s (6 atoms, 1,512 k-points) to 4.8 min (60 atoms, 40 k-points, cell with vacuum) on 16 vCPUs (AMD EPYC), summing to 16 min.", "r²SCAN+rVV10 single point with band energies (48 atoms, 48 k-points, bands at 17 k-points, cell with vacuum): 2.5 min on 16 vCPUs (AMD EPYC).", "Together these used 11 vCPU-hours.", "These runs were for 6 cuts of its faces together."]}}